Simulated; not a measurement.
{"formula": "Sb2Se3", "space_group": "Pnma", "property": "the optical frequencies, with the atoms that move in each", "method": {"name": "lattice dynamics at Γ, starting from the crystal as relaxed in r²SCANh", "program": "our DFT code", "run_in": "r²SCANh", "as_run": ["Our DFT code calculated the vibrations at Γ by perturbation theory in r²SCANh, for the relaxed crystal. The force constants come from a coarser k-mesh than usual, and are corrected by the change that r²SCAN shows between the two."], "in_general": "The harmonic frequencies at the zone centre of the primitive cell are calculated in the ground state's own method and magnetic order, for a metal or an insulator. They leave out the longitudinal shift, anharmonicity and the rest of the zone, so they can't show that a crystal is stable. Against 15 or more crystals' measurements, r²SCAN's and HSE06's highest frequency was typically 2 or 3% off, more if soft. Our DFT code gives the force constants, or VASP the forces on displaced atoms, from which our own scripts take them. The scripts impose the crystal's symmetry and the acoustic sum rule, and find the modes."}, "notes": ["Our DFT code calculated the vibrations at Γ by perturbation theory in r²SCANh, for the relaxed crystal. The force constants come from a coarser k-mesh than usual, and are corrected by the change that r²SCAN shows between the two."], "caution": "Some of these results are doubtful; see the notes after them.", "structure": {"cell": {"a": 12.423, "b": 3.984, "c": 11.869}, "sites": [["Sb", "4c", 0.0396, 0.25, 0.1717], ["Sb", "4c", 0.3616, 0.25, 0.9636], ["Se", "4c", 0.0507, 0.25, 0.6245], ["Se", "4c", 0.2043, 0.25, 0.311], ["Se", "4c", 0.3714, 0.25, 0.5562]], "relaxed_in": "r²SCANh", "starting_structure": "a measured one from the Crystallography Open Database"}, "values": {"lowest_optical_vibration_at_Γ_in_cm⁻¹": 15, "highest_vibration_at_Γ_without_the_longitudinal_shift_in_cm⁻¹": 242}, "notes_on_the_results": {"notes": ["Optical vibrations at Γ in cm⁻¹, each with the element that has the largest share of its kinetic energy: 15 (60% Sb), 24 (56% Se), 29 (53% Sb), 36 (65% Sb), 37 (93% Sb), 38 (93% Sb), 40 (83% Sb), 40 (67% Sb), 42 (79% Sb), 44 (59% Se), 49 (69% Sb), 50 (50% Sb), 50 (70% Sb), 57 (61% Sb), 62 (64% Sb), 65 (55% Sb), 68 (57% Sb), 78 (65% Se), 79 (70% Se), 85 (64% Se), 85 (55% Sb), 85 (72% Se), 88 (74% Se), 88 (59% Se), 90 (59% Se), 99 (50% Se), 101 (53% Se), 110 (99% Se), 112 (99% Se), 115 (95% Se), 116 (95% Se), 125 (100% Se), 125 (99% Se), 128 (91% Se), 129 (92% Se), 135 (91% Se), 136 (91% Se), 156 (69% Se), 157 (70% Se), 159 (72% Se), 159 (73% Se), 167 (72% Se), 168 (72% Se), 173 (68% Se), 174 (68% Se), 194 (53% Se), 195 (54% Se), 202 (68% Se), 206 (71% Se), 209 (66% Se), 215 (65% Se), 217 (59% Se), 220 (63% Se), 223 (60% Se), 224 (59% Se), 238 (57% Se), 242 (58% Se). In a polar crystal these are the transverse frequencies.", "The lowest frequency is too near zero to tell whether the crystal would distort, since for such a vibration a real one under 20 cm⁻¹ can't be told from an imaginary one.", "Each element's frequency in cm⁻¹, if one of its atoms moved in every primitive cell, all in step, with the other atoms held, as a root mean square over sites and directions: Sb 120 and Se 139. That leaves out the forces between an atom and its own copies, the nearest 4.0 Å away, so an atom that moved alone could be far faster. The root mean square of all the frequencies at Γ, with the three acoustic ones as zero, is 132 cm⁻¹."], "on_the_method": {"caveats": ["The lowest frequency is too near zero to tell whether the crystal would distort, since for such a vibration a real one under 20 cm⁻¹ can't be told from an imaginary one."]}}, "run_times": {"this_calculation": ["Our DFT code, r²SCANh DFPT Γ-point phonons with their ground state (20 atoms, 6 k-points): 16 min on 32 vCPUs (AMD EPYC).", "Our DFT code, r²SCAN DFPT Γ-point phonons with their ground state, 2 runs (20 atoms): 3.0 min (6 k-points) and 15 min (40 k-points) on 16 vCPUs (AMD EPYC).", "Together these used 14 vCPU-hours."]}}